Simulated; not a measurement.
{"formula": "Hf4Ti2C3Sb3", "space_group": "C2/c", "property": "relaxed structure and formation energy", "method": {"name": "r²SCAN", "program": "dft", "known_error": "On compounds other than oxides and halides in our tests, it missed measured formation enthalpies by 0.06 eV per atom and volumes by 1.6% on average. Its competing phases and elements may have used any of our builds. Put on one zero, their energies agreed within 0.13 meV per atom in nine of ten, but about one magnetic run in fifty ended in another state."}, "notes": ["A learned potential took the relaxation's first steps, and DFT finished it. No distortion of lower symmetry was looked for, except any that an order of spins or orbitals brings, so the crystal may be unstable against one.", "The values with spin–orbit coupling rest on a further run, with no atom moved. All the others leave it out.", "The hull is built from a list of measured and predicted phases of these elements, in the same method. Most of those were relaxed by a learned potential and then loosely by DFT, which in a few left the potential's cell as it was.", "In our tests the cohesive energies of 22 transition metals missed by 0.4 eV per atom on average, and a compound carries its elements' errors in proportion.", "The states at the Fermi level are averaged over about 0.1 eV.", "A label such as Hf1 counts that element's sites, in the structure's order.", "Our list of phases has no other structure of this formula, so none was compared."], "structure": {"cell": {"a": 10.098, "b": 5.822, "c": 13.944, "beta": 103.96}, "sites": [["Hf", "8f", 0.1126, 0.0842, 0.0878], ["Hf", "8f", 0.2212, 0.0829, 0.4122], ["Ti", "8f", 0.0557, 0.4175, 0.9191], ["C", "4c", 0.25, 0.25, 0], ["C", "8f", 0.0821, 0.2537, 0.5], ["Sb", "4e", 0, 0.9013, 0.25], ["Sb", "8f", 0.159, 0.4246, 0.2499]], "relaxed_in": "r²SCAN", "before_relaxation": {"source": "a calculated one from the Open Quantum Materials Database", "space_group": "C2/c", "cell": {"a": 10.086, "b": 5.808, "c": 14.095, "beta": 103.8}, "sites": [["Hf", "8f", 0.1124, 0.0846, 0.0871], ["Hf", "8f", 0.2214, 0.083, 0.4129], ["Ti", "8f", 0.0559, 0.4172, 0.9197], ["C", "4c", 0.25, 0.25, 0], ["C", "8f", 0.0823, 0.2532, 0.5], ["Sb", "4e", 0, 0.903, 0.25], ["Sb", "8f", 0.1592, 0.4254, 0.25]]}}, "values": {"formation_energy_eV_per_atom": -0.796, "energy_above_hull_meV_per_atom": 40, "cohesive_energy_eV_per_atom": 6.24, "band_gap_eV": 0.0, "states_at_fermi_level_per_eV_per_atom": 0.49, "unenhanced_sommerfeld_coefficient_mJ_per_K2_per_mol_of_atoms": 1.15, "density_g_per_cm3": 10.11, "volume_Å3_per_atom": 16.57, "magnetic_order": "none", "formation_energy_with_spin_orbit_eV_per_atom": -0.796, "band_gap_with_spin_orbit_eV": 0.0, "states_at_fermi_level_with_spin_orbit_per_eV_per_atom": 0.49, "dimensions_of_bonding": 3, "is_polar": false, "nearest_neighbours_Å": {"Ti–C": 2.21, "Hf–C": 2.27, "Ti–Sb": 2.94}, "neighbours": {"Hf1": "3 C (1 at 2.27, 1 at 2.28 and 1 at 2.30 Å), 3 Sb at 2.96 Å, 4 Ti (1 at 3.00, 1 at 3.35 and 2 at 3.37 Å) and 5 Hf (2 at 3.07, 1 at 3.35 and 2 at 3.37 Å)", "Hf2": "3 C (1 at 2.27, 1 at 2.28 and 1 at 2.30 Å), 3 Sb at 2.96 Å, 4 Ti (1 at 3.00, 1 at 3.36 and 2 at 3.37 Å) and 5 Hf (2 at 3.07, 1 at 3.35 and 2 at 3.37 Å)", "Ti": "3 C (2 at 2.21 and 1 at 2.24 Å), 1 Ti at 2.92 Å, 3 Sb (1 at 2.94 and 2 at 2.95 Å) and 8 Hf at 3.00 to 3.37 Å", "C1": "2 Ti at 2.24 Å and 4 Hf at 2.27 Å [CTi₂Hf₄ octahedron, angles 83 to 97°]", "C2": "2 Ti at 2.21 Å and 4 Hf (2 at 2.28 and 2 at 2.30 Å) [CTi₂Hf₄ octahedron, angles 83 to 97°]", "Sb1 and Sb2": "2 Ti at 2.94 to 2.95 Å, 4 Hf at 2.96 Å and 6 Sb at 3.21 to 3.45 Å"}, "lowest_mixture_of_other_formulas": [{"formula": "HfC", "space_group": "Fm-3m", "share_of_atoms": 0.5, "formation_energy_eV_per_atom": -1.086, "structure_is_from": "the Materials Project"}, {"formula": "TiSb", "space_group": "P6_3/mmc", "share_of_atoms": 0.333, "formation_energy_eV_per_atom": -0.567, "structure_is_from": "the Materials Project"}, {"formula": "HfSb", "space_group": "Cmcm", "share_of_atoms": 0.167, "formation_energy_eV_per_atom": -0.624, "structure_is_from": "the Materials Project"}], "energy_above_that_mixture_meV_per_atom": 40}, "notes_on_the_results": {"notes": ["Through its 3 C, each Hf shares edges with 2 Hf and 1 Ti, and corners with 5 Hf (Hf–C–Hf 95 to 180°) and 4 Ti. Through its 3 C, Ti shares edges with 2 Hf and 1 Ti, and corners with 8 Hf and 1 Ti (Ti–C–Ti 180°). That count leaves out Sb.", "The formation energy is relative to hcp Hf, ω-Ti (lower in r²SCAN than its usual form), graphite and rhombohedral Sb.", "No lower state came from starting with parallel or opposed spins."]}, "run_times": {"relaxation_and_ground_state": ["The learned potential PET-MAD, first guess at the structure, which DFT may not use (24 atoms): 13 s on 4 vCPUs (AMD EPYC).", "r²SCAN single point, 12 runs: from 13 s (24 atoms, 100 k-points, light settings) to 2.8 min (48 atoms, 50 k-points, spin-polarised, light settings) on 16 vCPUs (Intel Xeon), summing to 12 min.", "r²SCAN relaxation, 2 runs (24 atoms): 44 s (120 k-points, 7 steps) and 71 s (243 k-points, 5 steps) on 16 vCPUs (Intel Xeon).", "r²SCAN single point with band energies (24 atoms, 120 k-points, bands at 164 k-points): 71 s on 16 vCPUs (Intel Xeon).", "r²SCAN single point with density of states (24 atoms, 50 k-points, 400-point k-mesh for the density of states): 53 s on 16 vCPUs (Intel Xeon).", "r²SCAN+SOC single point with density of states (24 atoms, 50 k-points, 400-point k-mesh for the density of states): 2.0 min on 16 vCPUs (Intel Xeon).", "Together these used 4.9 vCPU-hours."]}}